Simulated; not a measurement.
{"formula": "Mg2FeCo3", "space_group": "R-3m", "property": "magnetic ground state among collinear orders", "method": {"name": "r²SCAN", "program": "dft", "known_error": "On metals of V to Ni other than oxides and halides in our tests, it told rightly whether a magnet has a net moment or is an antiferromagnet in 82 of 96, made strong magnets' net moments 14% too large on average, and gave moments to 13 of 22 that have no magnetic order. Its competing phases and elements may have used any of our builds. Put on one zero, their energies agreed within 0.13 meV per atom in nine of ten, but about one magnetic run in fifty ended in another state."}, "notes": ["The moments are spins alone, and a site's is that within a sphere whose radius is about 0.4 of its atom's shortest bond.", "Moments that are too large can reverse the polarisation's sign, as they do in iron.", "r²SCAN puts the magnetic metals Cr, Fe and Co too low in energy beside many of their compounds, so one that has been made can seem unstable, most of all where that element is among its competing phases.", "In our tests r²SCAN made most magnetic metals' net moments too large, a few by over half. A weak moment can be several times too large, and even a large one may not be real."], "caution": "Some of these results are doubtful; see the notes after them.", "structure": {"cell": {"a": 4.862, "c": 11.921}, "sites": [["Mg", "6c", 0, 0, 0.3767], ["Fe", "3a", 0, 0, 0], ["Co", "9d", 0.5, 0, 0.5]], "relaxed_in": "r²SCAN", "starting_structure": "a calculated one from the Alexandria database"}, "values": {"magnetic_order": "ferromagnetic", "kind_of_order_is_decided_in_this_method": true, "net_moment_μB_per_formula_unit": 7.32, "magnetisation_T": 1.05, "site_moments_μB": {"Mg": -0.13, "Fe": 2.81, "Co": 1.82}, "spin_polarisation_at_fermi_level_percent": -48, "list_of_orders": [{"order": "parallel spins", "energy_meV_per_magnetic_atom": 0}, {"order": "spins opposed in none of the Co–Co pairs at 2.43 Å and half of the Co–Fe pairs at 2.43 Å", "energy_meV_per_magnetic_atom": 133}, {"order": "spins opposed in 1/3 of the Co–Co pairs at 2.43 Å and 1/6 of the Co–Fe pairs at 2.43 Å", "energy_meV_per_magnetic_atom": 135}, {"order": "Co opposed to Fe (spins opposed in none of the Co–Co pairs at 2.43 Å and all of the Co–Fe pairs at 2.43 Å) (1.0 μB on Co)", "energy_meV_per_magnetic_atom": 212}]}, "ground_state": {"method": "r²SCAN", "program": "dft", "energy_above_hull_meV_per_atom": 99}, "notes_on_the_results": {"notes": ["By their coarse meshes of k-points, the list's energies can be several meV off.", "The polarisation is averaged over about 0.1 eV, and is negative since it favours the minority spin.", "This is the lowest state found from 11 collinear starts. The list's distances and energies, per Fe or Co atom, are from rougher runs with fewer k-points, on the structure relaxed from parallel spins. With the two compared states relaxed and with the full k-points, the best other state lies 124 meV per Fe or Co atom higher. The list leaves out further states, from +161 up."]}}